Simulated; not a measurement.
{"material": "amorphous SiO₂/largely crystalline HfO₂ with an oxide layer of 75% Li and 25% Pb", "family": "dipole layers between amorphous silica and largely crystalline hafnia", "design": {"dopant": "Li", "codopant": "Pb", "share": 25}, "added_cations_1e14_per_cm2": {"Li": 5.44, "Pb": 1.81}, "method": "Learned potentials made this structure. NEP89 quenched the two films, and PET-MAD relaxed them, and then, with every mass set to 25 u, melted the middle of the stack at 5000 K, held it at 3200 K for 4.5 ps, cooled it to 1400 K in 9 ps and then to 100 K, and relaxed it. r²SCAN at 500 eV (PAW, Γ point, dipole correction) then relaxed it for up to 12 steps, towards 0.12 eV/Å. Atoms tagged 0 stayed where the potentials put them, and those tagged 2 moved as one body. The undoped stacks' and crystalline oxides' values were calculated beforehand in the DFT code, with the same PAW files. A threshold shift is the vacuum step of a blank, which is the same stack with a layer of HfO₂, less this stack's.", "check_against_measurements": "This method missed its check: for six elements, differences between mean shifts were 0.32 V off, where 0.25 was allowed and predicting no change gives 0.44. That supports a large change's direction, and not its size. The other quantities are unchecked. No measured shift was compared for Li. No measured shift was compared for Pb.", "limits": "There is no silicon channel, gate metal or fixed charge, and the layer was put at the interface by hand. The potentials have no explicit long-range electrostatics. PET-MAD's energies favour large dipoles more than r²SCAN's do, so it probably exaggerates differences between layers. The slab's free faces can set its gap. The melt's height is fixed by an assumed volume for each oxide, which the added thickness mostly repeats.", "note": "This is one small glass. Its step scatters from glass to glass by 0.6 to 1.2 V, depending on the layer, so only the mean of many is a prediction. A state's shares are as the DFT code divides it among the atoms, and another division would give other shares.", "zero_of_the_shifts": "The blank only adds HfO₂ to HfO₂, which should shift nothing, yet its vacuum step lies 0.26 ± 0.05 V from that of the stack with no layer, for an unknown cause. So the zero of these shifts is unsure by about that much, and those from the blank were mostly more negative than the measured ones.", "threshold_shift_of_all_cells_V": {"mean": -0.996, "standard_error": 0.079, "cells": 126, "mean_from_the_stack_with_no_layer": -0.726}, "r2SCAN": {"vacuum_step_hafnia_less_silica_eV": -0.325, "slab_gap_eV": 4.201, "highest_filled_state_shares": {"O": 0.95, "Si": 0.0, "Hf": 0.05, "Li": 0.0, "Pb": 0.0}, "lowest_empty_state_shares": {"O": 0.41, "Si": 0.01, "Hf": 0.42, "Li": 0.0, "Pb": 0.16}, "threshold_shift_V": -1.219, "largest_force_left_eV_per_angstrom": 0.094, "dopants": {"Li": {"effective_coordination_number": 2.97, "oxygen_bond_angstrom": 1.947, "share_of_its_oxygens_on_Si": 0.65, "share_of_its_oxygens_on_Hf": 0.55}, "Pb": {"effective_coordination_number": 4.67, "oxygen_bond_angstrom": 2.503, "share_of_its_oxygens_on_Si": 0.7, "share_of_its_oxygens_on_Hf": 0.7}}, "Si_O_Si_bridges": 40, "oxygens_on_one_Si": 17, "O_O_bonds": 0}, "structure_from_the_learned_potentials": {"cell_angstrom": [10.5, 10.5, 28.0], "elements": "O Si Si Si O O O Si O O O O O O O Si O O Si Si O O Si O O Si O O Si O Si O Si O Si O O O Si O O O O O Si Si O O O Si O O O O Si O O Si O O O O O Si O Si O Si Si Si O O O O O Hf O Hf O O Hf Hf Hf Hf Hf O O O Hf O O O O Hf O Hf O O O O O O O O O O O O O Hf O Hf Hf O Hf Hf O O O O Hf Hf O O O Hf O O Hf O Hf Hf Hf O O O Hf O O O O Hf O O O O Li Pb O Pb Li Li Li Li O O Li", "tags": "1110101001101010110001001000111010000111111011110110101010000101001110101111211111112121212222212212122212221221222111112111222111222211221221211111111111111", "positions_angstrom": [[1.759, 8.041, 14.209], [5.913, 9.285, 10.232], [2.577, 6.768, 13.614], [6.634, 8.382, 7.442], [4.832, 0.109, 13.116], [3.826, 2.789, 8.757], [9.427, 10.183, 10.618], [9.465, 2.589, 8.21], [0.504, 2.255, 7.746], [8.13, 8.006, 11.266], [9.799, 9.028, 12.99], [0.215, 10.23, 7.704], [5.645, 7.819, 10.927], [9.564, 5.928, 6.022], [6.471, 0.053, 11.102], [0.152, 10.073, 6.068], [0.261, 4.475, 12.319], [7.156, 3.102, 10.828], [8.408, 1.641, 5.773], [4.251, 2.934, 7.217], [5.741, 6.997, 7.444], [4.348, 9.906, 10.369], [5.97, 5.375, 7.365], [7.142, 5.053, 6.301], [7.027, 5.616, 11.3], [5.689, 0.572, 6.035], [8.088, 7.968, 6.899], [10.138, 7.206, 8.333], [10.242, 1.076, 10.703], [2.332, 6.205, 12.073], [6.408, 4.407, 10.386], [8.391, 1.663, 7.408], [3.766, 3.201, 10.351], [6.766, 9.087, 8.884], [2.854, 0.858, 6.081], [1.548, 0.157, 5.409], [4.211, 0.313, 5.365], [1.223, 0.766, 9.928], [0.817, 7.174, 9.479], [6.689, 7.246, 13.355], [4.773, 4.43, 10.672], [8.24, 0.651, 13.501], [2.344, 3.68, 10.974], [4.683, 4.481, 6.918], [9.53, 8.787, 11.417], [3.478, 0.474, 16.807], [4.111, 7.39, 13.505], [9.484, 2.182, 9.766], [3.076, 2.492, 6.156], [5.465, 7.107, 14.414], [0.977, 5.601, 9.906], [6.43, 4.784, 8.801], [0.205, 7.907, 10.808], [9.149, 4.119, 7.813], [6.892, 7.13, 11.761], [2.651, 0.53, 7.691], [10.492, 10.495, 15.083], [9.586, 7.378, 6.8], [9.504, 0.503, 5.374], [8.792, 3.213, 5.374], [6.974, 1.133, 5.184], [4.232, 1.904, 11.215], [6.045, 9.573, 6.529], [4.932, 0.51, 11.557], [5.433, 1.809, 7.072], [8.686, 4.574, 6.32], [10.418, 1.644, 12.152], [9.2, 10.001, 14.121], [1.375, 5.004, 11.356], [1.196, 0.878, 8.325], [5.478, 8.067, 15.715], [10.424, 8.464, 5.902], [8.472, 2.643, 19.187], [0.469, 6.723, 16.515], [0.465, 3.525, 16.38], [7.287, 4.388, 18.768], [10.207, 1.206, 21.0], [10.145, 6.974, 18.474], [6.529, 3.267, 17.422], [2.816, 2.017, 17.016], [3.089, 3.412, 18.686], [1.634, 5.162, 16.446], [10.273, 3.257, 18.445], [6.442, 0.814, 14.45], [6.707, 4.985, 22.389], [2.478, 5.532, 14.644], [4.958, 8.937, 22.753], [3.608, 4.863, 17.263], [4.958, 7.569, 21.283], [4.402, 10.381, 18.056], [3.203, 3.734, 20.803], [6.707, 6.452, 20.994], [10.21, 3.734, 20.806], [10.206, 4.983, 22.392], [3.205, 1.205, 20.998], [8.815, 10.344, 16.983], [4.954, 3.687, 22.754], [1.46, 8.933, 22.755], [6.229, 2.577, 13.855], [10.206, 6.453, 20.999], [7.372, 10.335, 18.309], [1.459, 3.686, 22.766], [1.456, 0.876, 22.816], [8.457, 0.88, 22.814], [1.974, 2.488, 14.272], [8.453, 6.131, 22.812], [6.714, 3.732, 20.806], [4.958, 0.878, 22.808], [2.956, 7.722, 16.928], [4.957, 2.319, 21.282], [6.714, 8.982, 20.8], [6.138, 1.327, 17.755], [1.456, 7.568, 21.28], [1.456, 6.13, 22.813], [8.458, 7.57, 21.281], [1.329, 8.712, 16.113], [4.802, 2.433, 19.13], [4.799, 7.677, 18.963], [8.487, 7.593, 19.197], [2.005, 10.128, 17.675], [10.207, 10.23, 22.386], [1.152, 1.661, 15.714], [1.455, 2.288, 19.216], [6.447, 5.952, 17.957], [3.209, 6.454, 20.998], [6.709, 10.233, 22.385], [10.209, 8.982, 20.799], [7.481, 1.2, 16.157], [3.151, 8.772, 18.738], [4.933, 1.032, 16.031], [1.456, 2.321, 21.289], [8.459, 2.323, 21.287], [3.206, 10.23, 22.385], [8.462, 3.688, 22.764], [1.456, 7.669, 19.199], [2.675, 10.388, 15.46], [3.206, 4.982, 22.39], [6.71, 1.204, 20.995], [5.338, 5.679, 15.171], [4.959, 6.13, 22.816], [8.46, 8.936, 22.756], [4.876, 6.594, 17.082], [3.206, 8.982, 20.798], [8.278, 9.317, 15.266], [9.189, 5.044, 18.304], [10.147, 1.332, 17.459], [2.771, 9.52, 9.407], [4.383, 3.5, 14.804], [1.364, 4.748, 18.474], [8.597, 3.195, 12.62], [3.468, 9.508, 13.951], [0.647, 0.384, 18.855], [1.242, 2.81, 12.649], [6.866, 8.602, 18.968], [2.266, 7.792, 9.24], [10.176, 8.855, 17.41], [3.504, 7.018, 10.532]]}, "structure_after_r2SCAN": {"cell_angstrom": [10.5, 10.5, 28.0], "elements": "O Si Si Si O O O Si O O O O O O O Si O O Si Si O O Si O O Si O O Si O Si O Si O Si O O O Si O O O O O Si Si O O O Si O O O O Si O O Si O O O O O Si O Si O Si Si Si O O O O O Hf O Hf O O Hf Hf Hf Hf Hf O O O Hf O O O O Hf O Hf O O O O O O O O O O O O O Hf O Hf Hf O Hf Hf O O O O Hf Hf O O O Hf O O Hf O Hf Hf Hf O O O Hf O O O O Hf O O O O Li Pb O Pb Li Li Li Li O O Li", "tags": "1110101001101010110001001000111010000111111011110110101010000101001110101111211111112121212222212212122212221221222111112111222111222211221221211111111111111", "positions_angstrom": [[1.637, 7.898, 14.129], [5.886, 9.227, 10.217], [2.476, 6.636, 13.56], [6.634, 8.382, 7.442], [4.688, -0.058, 13.061], [3.826, 2.789, 8.757], [9.422, 10.096, 10.534], [9.465, 2.589, 8.21], [0.504, 2.255, 7.746], [8.05, 7.97, 11.197], [9.719, 8.941, 12.924], [0.215, 10.23, 7.704], [5.59, 7.74, 10.86], [9.564, 5.928, 6.022], [6.402, -0.021, 11.13], [0.152, 10.073, 6.068], [0.17, 4.361, 12.205], [7.143, 3.033, 10.755], [8.408, 1.641, 5.773], [4.251, 2.934, 7.217], [5.741, 6.997, 7.444], [4.311, 9.836, 10.298], [5.97, 5.375, 7.365], [7.142, 5.053, 6.301], [7.01, 5.55, 11.302], [5.689, 0.572, 6.035], [8.088, 7.968, 6.899], [10.138, 7.206, 8.333], [10.215, 1.0, 10.675], [2.241, 6.103, 12.013], [6.393, 4.356, 10.371], [8.391, 1.663, 7.408], [3.752, 3.147, 10.352], [6.766, 9.087, 8.884], [2.854, 0.858, 6.081], [1.548, 0.157, 5.409], [4.211, 0.313, 5.365], [1.216, 0.736, 9.923], [0.806, 7.106, 9.474], [6.584, 7.223, 13.302], [4.771, 4.357, 10.692], [8.126, 0.553, 13.419], [2.313, 3.609, 10.93], [4.683, 4.481, 6.918], [9.48, 8.708, 11.355], [3.347, 0.285, 16.722], [4.004, 7.272, 13.431], [9.479, 2.135, 9.753], [3.076, 2.492, 6.156], [5.358, 7.014, 14.35], [0.95, 5.517, 9.825], [6.43, 4.784, 8.801], [0.15, 7.782, 10.809], [9.149, 4.119, 7.813], [6.834, 7.073, 11.721], [2.651, 0.53, 7.691], [10.352, 10.385, 15.005], [9.586, 7.378, 6.8], [9.504, 0.503, 5.374], [8.792, 3.213, 5.374], [6.974, 1.133, 5.184], [4.18, 1.823, 11.188], [6.045, 9.573, 6.529], [4.84, 0.412, 11.532], [5.433, 1.809, 7.072], [8.686, 4.574, 6.32], [10.353, 1.529, 12.141], [9.08, 9.9, 14.039], [1.308, 4.906, 11.279], [1.196, 0.878, 8.325], [5.34, 7.951, 15.663], [10.424, 8.464, 5.902], [8.311, 2.446, 19.064], [0.328, 6.547, 16.42], [0.345, 3.366, 16.279], [7.13, 4.198, 18.66], [10.051, 1.002, 20.894], [9.984, 6.792, 18.374], [6.329, 3.102, 17.315], [2.7, 1.83, 16.938], [2.947, 3.223, 18.59], [1.508, 5.005, 16.364], [10.122, 3.077, 18.339], [6.321, 0.654, 14.378], [6.551, 4.78, 22.282], [2.381, 5.39, 14.573], [4.802, 8.732, 22.647], [3.488, 4.702, 17.188], [4.802, 7.364, 21.176], [4.27, 10.186, 17.964], [3.047, 3.53, 20.696], [6.551, 6.248, 20.888], [10.054, 3.53, 20.699], [10.05, 4.779, 22.285], [3.049, 1.001, 20.891], [8.687, 10.194, 16.888], [4.798, 3.483, 22.647], [1.304, 8.729, 22.648], [6.075, 2.392, 13.733], [10.05, 6.249, 20.892], [7.247, 10.144, 18.209], [1.303, 3.482, 22.659], [1.3, 0.672, 22.709], [8.301, 0.676, 22.708], [1.927, 2.372, 14.21], [8.297, 5.927, 22.706], [6.558, 3.528, 20.699], [4.802, 0.674, 22.701], [2.809, 7.522, 16.836], [4.801, 2.114, 21.175], [6.558, 8.778, 20.693], [6.0, 1.134, 17.684], [1.3, 7.364, 21.174], [1.3, 5.926, 22.706], [8.302, 7.366, 21.174], [1.188, 8.53, 16.044], [4.654, 2.23, 19.033], [4.654, 7.486, 18.867], [8.322, 7.384, 19.089], [1.879, 9.934, 17.587], [10.051, 10.026, 22.279], [1.051, 1.522, 15.607], [1.31, 2.107, 19.112], [6.295, 5.766, 17.871], [3.053, 6.25, 20.892], [6.553, 10.029, 22.278], [10.053, 8.778, 20.692], [7.348, 1.055, 16.087], [3.006, 8.572, 18.646], [4.807, 0.839, 15.942], [1.3, 2.117, 21.183], [8.303, 2.118, 21.181], [3.05, 10.025, 22.278], [8.306, 3.484, 22.658], [1.306, 7.475, 19.088], [2.541, 10.22, 15.375], [3.05, 4.778, 22.283], [6.554, 1.0, 20.888], [5.252, 5.561, 15.061], [4.803, 5.926, 22.709], [8.304, 8.732, 22.649], [4.74, 6.424, 16.995], [3.05, 8.777, 20.691], [8.14, 9.191, 15.152], [9.034, 4.848, 18.169], [10.03, 1.168, 17.356], [2.795, 9.461, 9.261], [4.329, 3.349, 14.849], [1.228, 4.569, 18.372], [8.504, 3.072, 12.584], [3.31, 9.353, 13.875], [0.526, 0.224, 18.733], [1.173, 2.728, 12.603], [6.721, 8.414, 18.868], [2.249, 7.743, 9.26], [10.025, 8.684, 17.312], [3.458, 7.036, 10.61]]}, "run_times": ["melt and quench of 2 cells with the learned potential PET-MAD, 64 runs (157 atoms): 3,296 to 5,521 s each on 4 vCPUs (AMD EPYC, Intel Xeon).", "r²SCAN relaxation, 126 runs (157 atoms): 100 to 691 s each on 16 vCPUs (AMD EPYC, Intel Xeon).", "HSE06 single point, 4 runs (157 atoms): 333 to 671 s each on 16 vCPUs (AMD EPYC, Intel Xeon)."]}